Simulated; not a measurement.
{"formula": "Ca2SnSe3", "space_group": "P-3m1", "property": "surface energy and band edges", "of": {"face": "(1 0 -1 1)", "termination": "half a plane of Sn, with Se at 0.55 Å beneath it as cut"}, "method": {"name": "r²SCAN+rVV10 on a slab, with HSE06 for the band edges that are marked so", "program": "dft", "known_error": "In our tests on ten faces, ionisation energies were on average 0.4 eV off in HSE06 and 0.8 in r²SCAN, and up to 1.1 and 1.7 too low (MgO), and seven faces' affinities 0.3 and 0.4 eV off on average, and up to 0.9 and 1.2; the surface energy is untested."}, "notes": ["The cut leaves half of one plane on each side, and a face that ends in a whole plane can have very different values.", "The cut breaks 8.7 Ca–Se (2.96 Å) and 6.5 Sn–Se (3.02 Å) bonds per nm², for the two new faces together.", "The slab is bare and stoichiometric. A learned potential (PET-OMat) chose its cut and starting positions, from which r²SCAN+rVV10 relaxed it, with its middle held. A reconstruction may have been missed.", "The values leave out spin–orbit coupling.", "The remaining notes are on the crystal's structure and ground state.", "The gap in r²SCAN+rVV10 is typically 20 to 30% too narrow, by our tests."], "structure": {"cell": {"a": 4.199, "c": 10.391}, "sites": [["Ca", "2d", "1/3", "2/3", 0.3366], ["Sn", "1a", 0, 0, 0], ["Se", "1b", 0, 0, 0.5], ["Se", "2d", "1/3", "2/3", 0.8265]], "relaxed_in": "r²SCAN+rVV10", "starting_structure": "a calculated one from the Open Quantum Materials Database", "slab": {"atoms": 84, "thickness_A": 24.0, "surface_cell": {"a": 8.4, "b": 11.21, "gamma": 79.2}}}, "values": {"surface_energy_J_per_m2": 0.54, "ionisation_energy_eV": 4.15, "electron_affinity_eV": 2.54, "ionisation_energy_hse06_eV": 4.29, "electron_affinity_hse06_eV": 2.44, "gap_at_face_eV": 1.61, "tensile_surface_stress_averaged_over_directions_N_per_m": 0.6, "outer_atoms_move_out_from_slab_middle_A": {"Sn": -0.14}}, "ground_state": {"method": "r²SCAN+rVV10", "program": "dft", "energy_above_hull_meV_per_atom": 48, "magnetic_order": "none"}, "run_times": {"this_property": ["The learned potential PET-OMat, first guess at the structure, which DFT may not use (6 atoms): 10 s on 4 vCPUs (AMD EPYC).", "The learned potential PET-OMat, screening and relaxations of candidate slabs, 3 runs (at most 128 atoms): from 27 s (1 face) to 2.6 min (14 faces) on 16 vCPUs (AMD EPYC), summing to 3.8 min.", "r²SCAN+rVV10 relaxation in a fixed cell, 6 runs (cell with vacuum): from 23 s (24 atoms, 12 k-points, 5 steps) to 1.7 min (60 atoms, 4 k-points, 5 steps) on 16 vCPUs (Intel Xeon), summing to 5.8 min.", "r²SCAN+rVV10 single point, 7 runs (cell with vacuum): from 14 s (24 atoms, 15 k-points) to 2.3 min (84 atoms, 6 k-points) on 16 vCPUs (Intel Xeon), summing to 5.6 min.", "r²SCAN+rVV10 single point, 5 runs: from 10 s (6 atoms, 90 k-points) to 43 s (30 atoms, 3 k-points, cell with vacuum) on 4 vCPUs (Intel Xeon), summing to 2.0 min.", "r²SCAN+rVV10 single point with band energies, 3 runs (cell with vacuum): from 56 s (42 atoms, 10 k-points, bands at 21 k-points) to 4.9 min (84 atoms, 6 k-points, bands at 17 k-points) on 16 vCPUs (Intel Xeon), summing to 7.2 min.", "r²SCAN+rVV10 single point with band energies, 2 runs (6 atoms, bands at 1 k-point): 4 s (50 k-points) and 5 s (72 k-points) on 4 vCPUs (Intel Xeon).", "HSE06 single point, 4 runs: from 10 s (6 atoms, 72 k-points) to 6.5 min (60 atoms, 4 k-points, cell with vacuum) on 16 vCPUs, summing to 8.1 min.", "Together these used 8.3 vCPU-hours.", "These runs were for 3 cuts of its faces together."]}}